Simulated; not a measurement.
{"formula": "V2Rh3", "space_group": "Immm", "property": "optical response and colour of a metal", "method": {"name": "r²SCAN", "program": "dft", "known_error": "In our tests on 21 metals, its reflectance near 633 nm missed the measured one by 4 percentage points in the median, but by 19 to 28 in copper, TiN and AuAl₂, and in an earlier test by 38 in VN."}, "notes": ["The spectrum is that of independent particles, without local fields or spin–orbit coupling. The free electrons' damping isn't calculated, but taken as 0.1 eV. The transitions between bands are smeared by 0.1 eV, and their lifetimes, which would smooth peaks and dips, are left out.", "A reflectance is a flat surface's at normal incidence, and the colour is that of its mirror reflection in daylight. They and ε are means over polarisations. The film is free-standing and has that mean ε, and the sunlight is AM1.5G. The sphere is far smaller than the wavelength, and a value for a range is a mean over photon energy.", "The lowest plasmon is taken as the first energy at which ε₁ rises through zero with an ε₂ under 2, or under 5 if that zero is sharp. The strongest peak of energy loss can lie far higher. Over 8 eV ε₁ often grazes zero, so the plasmon can be many eV wide, and another zero could have counted. Its energy hasn't been tested against measurement."], "structure": {"cell": {"a": 2.728, "b": 3.556, "c": 13.955}, "sites": [["V", "4i", 0, 0, 0.3945], ["Rh", "2a", 0, 0, 0], ["Rh", "4i", 0, 0, 0.1932]], "relaxed_in": "r²SCAN", "starting_structure": "a calculated one from the Alexandria database"}, "values": {"unscreened_plasma_energy_of_free_electrons_eV": 5.4, "least_unscreened_plasma_energy_over_polarisations_eV": 3.74, "polarisation_of_plasmon_and_onset": "along a", "lowest_plasmon_eV": 9.85, "interband_onset_eV": null, "reflectance_percent": {"450 nm": 70, "550 nm": 70, "633 nm": 66, "650 nm": 65}, "permittivity_at_633_nm": {"ε1": 12, "ε2": 53}, "interband_ε2": {"0.5 eV": 58, "0.75 eV": 43, "1 eV": 36, "1.25 eV": 43, "1.5 eV": 46, "2 eV": 55, "3 eV": 28, "5 eV": 8.1}, "colour_CIELAB": {"L*": 87, "a*": -2, "b*": -1, "C*": 2}, "sunlight_absorbed_by_an_opaque_piece_percent": 33, "daylight_through_a_10_nm_film_percent": 6, "width_of_hyperbolic_range_eV": 0.0, "absorption_of_a_small_sphere_in_water_um2_per_um3": {"400 to 700 nm": 6.0, "700 to 1350 nm": 2.9}, "mean_interband_ε2_from_800_to_2500_nm": 43}, "ground_state": {"method": "r²SCAN", "program": "dft", "energy_above_hull_meV_per_atom": 52, "magnetic_order": "none"}, "notes_on_the_results": {"notes": ["The free electrons' plasma energy is 5.40 eV (6.7 along a, 5.3 along b and 3.7 along c). The plasmon is given for light polarised along a, where the crystal conducts best. That polarisation's ε₁ first rises through zero at 1.11 eV, but with an ε₂ of 44 that is too damped to count as a plasmon. The lowest zero that is sharp, or has little loss, is the plasmon at 9.85 eV.", "Up to 8 eV, the mean ε₂ of the transitions between bands has a local peak of 57 at 2.1 eV. For light polarised along a, the ε₂ of the transitions between bands is already over 1 at 0.3 eV, the lowest energy that is looked at, so no onset is given. A clear window, in which it stays under 1 just above the plasmon, is looked for only where the plasmon lies under 5 eV.", "At 633 nm, depending on the polarisation, it reflects 67% along a, 62% along b and 68% along c, a contrast of 6 points.", "The absorption of a small sphere of it in water has no strong, clear peak between 0.5 and 5 eV, but rises to 48 μm² per μm³ by 5 eV. The sphere's plasmon needs ε₁ near −3.5 and a small ε₂.", "From 0.58 eV to 1.10 eV, ε₁ is negative for one polarisation and positive for another, and that is the widest of several such stretches. But to count as hyperbolic it has to be larger in size than ε₂ in both, and no such range is 0.05 eV wide. Within that stretch it comes nearest at 0.91 eV, where ε is −15 + 43i along a, −8.8 + 34i along b and 16 + 46i along c."]}, "run_times": {"this_property": ["r²SCAN single point with independent-particle optics (5 atoms, 960 k-points, 47 empty bands): 8.2 min on 4 vCPUs (AMD EPYC)."]}}